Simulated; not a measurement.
{"formula": "LaY2Au", "space_group": "Pnma", "property": "Bader charges", "method": {"name": "r²SCAN, with Bader's analysis of the density", "program": "our DFT code", "known_error": "In our tests on over 100 crystals, our DFT code's and VASP's mean charges of an element differed by 0.01 e in the median, and by about 0.3 e at most, in perchlorates, where our DFT code's match a calculation with all the electrons."}, "notes": ["A Bader charge is not an oxidation state: in a salt it's usually smaller, and in an alloy it also counts how the atoms share the space.", "Our own script averages the atoms' charges, and gives any maximum of the density on a bond between two like atoms of a non-metal or metalloid to those atoms.", "Electrons between the atoms, as in an electride, count as an atom's unless the density has a maximum there.", "The values leave out spin–orbit coupling."], "caution": "The crystal's structure or ground state is in some doubt; see the notes after the results.", "values": {"mean_charges_e": {"La": 0.84, "Y": 0.88, "Au": -2.6}, "mean_basin_volumes_Å3": {"La": 30.6, "Y": 26.4, "Au": 39.9}}, "structure": {"cell": {"a": 7.195, "b": 10.212, "c": 6.71}, "sites": [["La", "4c", 0.0207, 0.25, 0.135], ["Y", "8d", 0.1805, 0.0599, 0.6757], ["Au", "4c", 0.3919, 0.25, 0.925]], "relaxed_in": "r²SCAN", "starting_structure": "a calculated one from the Alexandria database"}, "ground_state": {"method": "r²SCAN", "program": "our DFT code", "energy_above_hull_meV_per_atom": 56, "magnetic_order": "ferromagnetic", "kind_of_order_is_decided_in_this_method": false}, "notes_on_the_results": {"notes": ["The remaining notes are on the crystal's structure and ground state.", "The magnetic order is undecided, since the lowest states are too close to rank with confidence. DFT often gives a metal weak moments that the real one lacks, so this one's may not be real."]}, "run_times": {"this_property": ["Our DFT code, r²SCAN single point with Bader charges (16 atoms, 200 k-points, spin-polarised): 47 s on 16 vCPUs (AMD EPYC)."]}}